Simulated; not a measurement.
{"material": "amorphous Ta₀.₉Be₀.₁O₂.₃₅ on monolayer MoS₂", "family": "amorphous insulators on monolayer channels", "design": {"channel": "MoS2", "host": "Ta", "guest": "Be", "share": 0.1, "nitrogen": 0}, "what": "one periodic stack of amorphous Ta₀.₉Be₀.₁O₂.₃₅ and monolayer MoS₂, with two interfaces", "formula": "Be3Mo12Ta30H8O82S24", "method": "A stack is periodic, with one perfect trigonal prismatic sheet of 12 formula units between the two faces of a film of the insulator. The film was melted and quenched alone by the learned potential PET-MAD, with every mass set to 25 u, and four hydrogens on each face, which extra anions balance (two H₂O in an oxide). Restraints kept it within 21 Å, the anions apart, and each hydrogen on an anion near its face. That potential, with D3's dispersion, laid the sheet on the film and set the stack's height. Then r²SCAN+rVV10 relaxed its atoms for up to about eight steps at Γ, and r²SCAN at one other k-point lined up the sheet and the film's middle by the potentials at their atoms. The insulator's edges are medians over 6 cells of the glass alone, which PET-MAD quenched and r²SCAN relaxed. They are from PBE0 with 1/ε∞ of exact exchange, in one snapshot of PET-MAD's zero-point and 300 K vibrations. The sheet is cut from the 2H crystal, as r²SCAN+rVV10 relaxes that. Its edges are the free sheet's in HSE06, each moved as spin–orbit coupling moves r²SCAN's. The code is our DFT code, but for the crystal, the spin–orbit shifts and the glass's ε∞, which are VASP's.", "check_against_measurements": {"summary": "This method failed its check, against 20 barriers for holes by photoemission on MoS₂ and WS₂ of one or more layers. A change of insulator was 1.31 eV off (root mean square), where 0.5 was allowed and predicting no change gives 1.28. The values were 1.0 eV off, and the worst, one each of TiO₂ and ZnO, 2.5 eV. Three changes of channel on silica were 0.95 eV off, against 0.57. Six conduction edges by internal photoemission were from 0.4 eV too low to 1.4 eV too high. These figures are from before hydrogen was tethered to the anions in the melt. The channel's gap, which the barrier for electrons subtracts, is unchecked, as are the density, the permittivity and the bonds.", "properties": {}}, "caveats": ["The barriers rest on the dipoles of the film's faces, which the potential and the assumed amount of hydrogen set, and the standard errors leave that out. The potential feels no long-range field, and nothing keeps a film unpolarised. So a stack's barriers are for the film's middle, between faces whose own can differ by 2 eV. An insulator that is grown on a sheet may meet it quite differently, and its screening of the sheet's gap isn't included.", "A stack has a gap if r²SCAN gives it over 0.3 eV at its one k-point. The others are averaged in, and the mean is unsound if they are the majority.", "By our own rule, a cell is partly crystallised if its cations' strongest Bragg peak is over half a perfect crystal's. Glassy ones have 0.15 to 0.4 of it, and some lie between.", "The hybrid's gaps of these glasses can miss those of real films by about 2 eV either way. Silica's is 9.9 eV against a measured 8.9 (Afanas'ev and Stesmans, 2000).", "The quick quench leaves defects in some films, such as molecules of water, or silicon with under four anions."], "this_stack": {"electron_barrier_ev": 1.051, "hole_barrier_ev": 2.325, "r2scan_gap_at_one_k_point_ev": 2.118}, "mean_of_all_stacks": {"electron_barrier_ev": 1.167, "hole_barrier_ev": 2.209, "percent_with_a_gap": 100.0}, "partly_crystallised": false, "strongest_bragg_peak_of_the_cations": 0.393, "closest_pair_across_without_hydrogen": {"atoms": "S–O", "angstrom": 2.72}, "hydrogens_on_no_anion": 0, "oxygens_with_two_or_more_hydrogens": 1, "quench_ps": 13.8, "structure_from_learned_potential": {"lattice_angstrom": [[11.0, 0.0, 0.0], [-5.5, 9.526, 0.0], [0.0, 0.0, 26.354]], "sites_fractional": [["Mo", 0.1573, 0.6452, 0.0626], ["S", 0.824, 0.3128, 0.0035], ["S", 0.8246, 0.3119, 0.1216], ["Mo", 0.3245, 0.9793, 0.0629], ["S", 0.9901, 0.6455, 0.0041], ["S", 0.9911, 0.6446, 0.1223], ["Mo", 0.1578, 0.146, 0.0628], ["S", 0.8221, 0.809, 0.006], ["S", 0.8243, 0.8125, 0.123], ["Mo", 0.3248, 0.478, 0.0624], ["S", 0.9908, 0.1442, 0.0035], ["S", 0.9919, 0.1469, 0.1218], ["Mo", 0.4907, 0.8123, 0.0626], ["S", 0.1577, 0.4786, 0.0034], ["S", 0.1573, 0.4767, 0.1202], ["Mo", 0.4902, 0.3115, 0.063], ["S", 0.1566, 0.9782, 0.0042], ["S", 0.1586, 0.9804, 0.1221], ["Mo", 0.6562, 0.6438, 0.0643], ["S", 0.3245, 0.3116, 0.0036], ["S", 0.324, 0.3124, 0.1217], ["Mo", 0.8252, 0.9791, 0.0632], ["S", 0.4921, 0.6456, 0.0041], ["S", 0.4888, 0.6455, 0.1221], ["Mo", 0.6577, 0.1464, 0.0625], ["S", 0.3237, 0.8124, 0.0039], ["S", 0.3245, 0.8129, 0.1217], ["Mo", 0.8242, 0.4781, 0.0632], ["S", 0.4904, 0.1456, 0.0038], ["S", 0.491, 0.1457, 0.1218], ["Mo", 0.991, 0.8116, 0.0637], ["S", 0.6574, 0.4788, 0.0045], ["S", 0.657, 0.4769, 0.1226], ["Mo", 0.9898, 0.3108, 0.0622], ["S", 0.6593, 0.9794, 0.004], ["S", 0.6577, 0.9801, 0.121], ["O", 0.6616, 0.8471, 0.8396], ["O", 0.1195, 0.0223, 0.7178], ["O", 0.0419, 0.6126, 0.7929], ["Ta", 0.2514, 0.3227, 0.3102], ["O", 0.538, 0.1244, 0.8383], ["O", 0.3276, 0.0538, 0.5066], ["O", 0.0065, 0.3395, 0.7899], ["Ta", 0.8006, 0.3754, 0.3408], ["O", 0.0405, 0.1237, 0.501], ["O", 0.5638, 0.5336, 0.4544], ["O", 0.5496, 0.1189, 0.6327], ["Ta", 0.7208, 0.4141, 0.5494], ["O", 0.9654, 0.0173, 0.8133], ["O", 0.3335, 0.456, 0.5665], ["O", 0.0348, 0.2951, 0.5854], ["O", 0.8236, 0.3779, 0.7245], ["Be", 0.3361, 0.1045, 0.2779], ["Ta", 0.1778, 0.4793, 0.4283], ["O", 0.1771, 0.6664, 0.3303], ["Ta", 0.6103, 0.9943, 0.8385], ["O", 0.9353, 0.0109, 0.6328], ["O", 0.3458, 0.0011, 0.3796], ["O", 0.1168, 0.9891, 0.5679], ["O", 0.4949, 0.9111, 0.8997], ["Ta", 0.9566, 0.1829, 0.6612], ["O", 0.238, 0.5915, 0.7522], ["O", 0.1711, 0.2321, 0.6488], ["O", 0.3398, 0.2479, 0.2732], ["O", 0.7746, 0.0457, 0.5092], ["O", 0.4638, 0.0818, 0.2754], ["O", 0.7922, 0.1865, 0.654], ["O", 0.578, 0.3891, 0.8112], ["Ta", 0.1445, 0.5172, 0.2872], ["Ta", 0.5789, 0.476, 0.3896], ["O", 0.6792, 0.8816, 0.4259], ["Ta", 0.1187, 0.0111, 0.4969], ["O", 0.6081, 0.9543, 0.2372], ["O", 0.6994, 0.1804, 0.3388], ["O", 0.9422, 0.9126, 0.3717], ["O", 0.7707, 0.4116, 0.6167], ["Ta", 0.2118, 0.7662, 0.6519], ["O", 0.1927, 0.9827, 0.2994], ["O", 0.8163, 0.3054, 0.5327], ["Ta", 0.2834, 0.7856, 0.3872], ["O", 0.102, 0.7989, 0.3921], ["O", 0.3488, 0.6438, 0.3954], ["O", 0.7144, 0.0675, 0.7716], ["Ta", 0.5713, 0.0105, 0.3009], ["O", 0.36, 0.2639, 0.7406], ["Ta", 0.1401, 0.9904, 0.3651], ["O", 0.8035, 0.7721, 0.289], ["O", 0.0599, 0.617, 0.6879], ["Ta", 0.2546, 0.7317, 0.7951], ["O", 0.8939, 0.8858, 0.9085], ["Ta", 0.8962, 0.147, 0.797], ["O", 0.7988, 0.1226, 0.861], ["Ta", 0.9423, 0.6479, 0.4386], ["O", 0.6708, 0.434, 0.3319], ["O", 0.4427, 0.8593, 0.3383], ["O", 0.8529, 0.5474, 0.4979], ["O", 0.1461, 0.1654, 0.3505], ["Ta", 0.1192, 0.9858, 0.785], ["O", 0.1278, 0.4018, 0.364], ["O", 0.5329, 0.1464, 0.7331], ["Ta", 0.4315, 0.0989, 0.4414], ["O", 0.7174, 0.6181, 0.8651], ["O", 0.5497, 0.2495, 0.5421], ["Be", 0.42, 0.5952, 0.3525], ["O", 0.5182, 0.2867, 0.4172], ["O", 0.4527, 0.8869, 0.7848], ["O", 0.9361, 0.4368, 0.2911], ["Ta", 0.8108, 0.8092, 0.8517], ["Ta", 0.4357, 0.0594, 0.576], ["O", 0.2189, 0.0833, 0.4323], ["Ta", 0.9307, 0.2268, 0.5219], ["O", 0.9533, 0.7924, 0.805], ["O", 0.3234, 0.1339, 0.6319], ["Ta", 0.2212, 0.4435, 0.6226], ["O", 0.0824, 0.8366, 0.6511], ["O", 0.6034, 0.107, 0.4514], ["O", 0.2768, 0.6914, 0.8617], ["O", 0.0172, 0.3421, 0.4664], ["O", 0.3069, 0.4627, 0.4706], ["Ta", 0.378, 0.3048, 0.6745], ["O", 0.286, 0.8782, 0.5918], ["O", 0.8857, 0.4632, 0.4003], ["Ta", 0.4761, 0.5501, 0.5144], ["Ta", 0.7454, 0.8409, 0.3666], ["O", 0.3959, 0.4207, 0.3663], ["O", 0.1732, 0.6093, 0.2252], ["Be", 0.464, 0.9769, 0.7346], ["O", 0.945, 0.1264, 0.7266], ["O", 0.3971, 0.8748, 0.4492], ["O", 0.3343, 0.5426, 0.3011], ["O", 0.2741, 0.1251, 0.8214], ["O", 0.373, 0.4752, 0.6663], ["O", 0.7207, 0.9545, 0.3241], ["O", 0.1187, 0.3324, 0.2668], ["O", 0.2109, 0.8798, 0.7822], ["O", 0.2374, 0.619, 0.6192], ["O", 0.3532, 0.8705, 0.6965], ["O", 0.0743, 0.386, 0.6807], ["Ta", 0.4688, 0.214, 0.7942], ["O", 0.5688, 0.367, 0.6708], ["Ta", 0.0241, 0.4848, 0.7403], ["O", 0.6124, 0.5167, 0.5495], ["Ta", 0.1106, 0.0152, 0.6381], ["O", 0.5256, 0.9776, 0.5431], ["Ta", 0.6834, 0.2777, 0.6744], ["Ta", 0.5901, 0.9311, 0.4819], ["O", 0.9968, 0.827, 0.4766], ["O", 0.1344, 0.6278, 0.439], ["O", 0.7909, 0.6388, 0.4034], ["O", 0.5881, 0.6553, 0.3554], ["O", 0.528, 0.7386, 0.5117], ["H", 0.8981, 0.8367, 0.2779], ["H", 0.7431, 0.7725, 0.2624], ["H", 0.5646, 0.9617, 0.2065], ["H", 0.1676, 0.5716, 0.1915], ["H", 0.354, 0.7589, 0.8839], ["H", 0.6629, 0.5291, 0.8457], ["H", 0.4539, 0.9626, 0.9142], ["H", 0.9685, 0.7103, 0.8023]]}, "structure_after_r2scan": {"lattice_angstrom": [[11.0, 0.0, 0.0], [-5.5, 9.526, 0.0], [0.0, 0.0, 26.354]], "sites_fractional": [["Mo", 0.1428, 0.6189, 0.0614], ["S", 0.8101, 0.2859, 0.0021], ["S", 0.8091, 0.2844, 0.1208], ["Mo", 0.3095, 0.9523, 0.0613], ["S", 0.9758, 0.6191, 0.0025], ["S", 0.9767, 0.6181, 0.1212], ["Mo", 0.143, 0.1189, 0.0616], ["S", 0.8078, 0.7819, 0.0042], ["S", 0.8099, 0.7851, 0.1221], ["Mo", 0.3103, 0.4521, 0.0615], ["S", 0.9758, 0.1177, 0.0023], ["S", 0.9768, 0.1188, 0.1211], ["Mo", 0.4765, 0.7852, 0.061], ["S", 0.1429, 0.4516, 0.0023], ["S", 0.143, 0.4513, 0.1202], ["Mo", 0.4763, 0.2852, 0.0617], ["S", 0.1414, 0.9512, 0.0024], ["S", 0.1441, 0.9529, 0.121], ["Mo", 0.6424, 0.6177, 0.063], ["S", 0.3099, 0.2855, 0.0023], ["S", 0.3099, 0.2855, 0.1209], ["Mo", 0.8107, 0.9514, 0.0621], ["S", 0.4777, 0.6184, 0.0024], ["S", 0.475, 0.6191, 0.1212], ["Mo", 0.6434, 0.1189, 0.061], ["S", 0.309, 0.7849, 0.002], ["S", 0.3108, 0.7867, 0.1202], ["Mo", 0.8098, 0.4518, 0.0619], ["S", 0.4763, 0.119, 0.0019], ["S", 0.4765, 0.1181, 0.1206], ["Mo", 0.9761, 0.7848, 0.0624], ["S", 0.6432, 0.4528, 0.0029], ["S", 0.6427, 0.4504, 0.1216], ["Mo", 0.9756, 0.2843, 0.0616], ["S", 0.6456, 0.9519, 0.0023], ["S", 0.6425, 0.9519, 0.1198], ["O", 0.6606, 0.856, 0.8379], ["O", 0.1218, 0.0254, 0.7178], ["O", 0.0442, 0.6185, 0.7936], ["Ta", 0.2613, 0.3321, 0.3107], ["O", 0.5346, 0.1303, 0.8384], ["O", 0.3346, 0.0614, 0.5064], ["O", 0.0067, 0.3468, 0.7893], ["Ta", 0.8099, 0.3847, 0.3407], ["O", 0.0425, 0.1293, 0.4995], ["O", 0.5718, 0.5434, 0.4548], ["O", 0.5507, 0.1244, 0.6332], ["Ta", 0.7254, 0.421, 0.55], ["O", 0.9636, 0.0231, 0.8136], ["O", 0.3397, 0.47, 0.5674], ["O", 0.0403, 0.3044, 0.5851], ["O", 0.8231, 0.3858, 0.7247], ["Be", 0.3433, 0.1124, 0.2782], ["Ta", 0.1847, 0.4868, 0.4285], ["O", 0.1854, 0.6734, 0.3304], ["Ta", 0.6099, 0.0033, 0.8378], ["O", 0.9405, 0.0221, 0.6324], ["O", 0.3531, 0.0107, 0.3792], ["O", 0.1323, 0.0132, 0.5679], ["O", 0.494, 0.9166, 0.8987], ["Ta", 0.9593, 0.1917, 0.662], ["O", 0.2387, 0.6006, 0.7506], ["O", 0.1741, 0.2435, 0.6493], ["O", 0.349, 0.2573, 0.2735], ["O", 0.7788, 0.0529, 0.5108], ["O", 0.4706, 0.0895, 0.2762], ["O", 0.7952, 0.196, 0.6544], ["O", 0.5753, 0.3957, 0.8135], ["Ta", 0.1518, 0.5246, 0.2865], ["Ta", 0.5874, 0.4847, 0.3904], ["O", 0.686, 0.8894, 0.4262], ["Ta", 0.1258, 0.0208, 0.4967], ["O", 0.6173, 0.9626, 0.238], ["O", 0.7085, 0.1891, 0.3388], ["O", 0.9511, 0.9234, 0.3731], ["O", 0.7721, 0.4178, 0.6171], ["Ta", 0.2065, 0.7726, 0.6511], ["O", 0.1993, 0.9919, 0.2997], ["O", 0.8232, 0.3145, 0.5331], ["Ta", 0.2906, 0.7939, 0.387], ["O", 0.1102, 0.8075, 0.3925], ["O", 0.3559, 0.6519, 0.396], ["O", 0.7157, 0.0777, 0.7709], ["Ta", 0.5795, 0.0196, 0.301], ["O", 0.3609, 0.2756, 0.7417], ["Ta", 0.1479, 0.9996, 0.3655], ["O", 0.8139, 0.7732, 0.292], ["O", 0.0548, 0.6266, 0.6888], ["Ta", 0.2557, 0.7371, 0.7955], ["O", 0.8874, 0.8979, 0.9104], ["Ta", 0.8963, 0.1549, 0.7973], ["O", 0.7976, 0.1325, 0.8607], ["Ta", 0.9508, 0.6555, 0.4392], ["O", 0.6805, 0.4443, 0.3328], ["O", 0.4507, 0.8687, 0.339], ["O", 0.8598, 0.5559, 0.4984], ["O", 0.1578, 0.1767, 0.3518], ["Ta", 0.1182, 0.9908, 0.7857], ["O", 0.1342, 0.4098, 0.3643], ["O", 0.5301, 0.1541, 0.7334], ["Ta", 0.4388, 0.1054, 0.4415], ["O", 0.7166, 0.6292, 0.8677], ["O", 0.5552, 0.2559, 0.5421], ["Be", 0.4275, 0.603, 0.3533], ["O", 0.5273, 0.2955, 0.418], ["O", 0.4522, 0.8949, 0.7835], ["O", 0.9444, 0.4469, 0.2905], ["Ta", 0.8103, 0.8206, 0.8532], ["Ta", 0.4392, 0.0646, 0.5756], ["O", 0.2279, 0.0929, 0.4326], ["Ta", 0.9368, 0.2354, 0.522], ["O", 0.9538, 0.7999, 0.8078], ["O", 0.3259, 0.1427, 0.6354], ["Ta", 0.2239, 0.4528, 0.6229], ["O", 0.0739, 0.8389, 0.646], ["O", 0.6129, 0.1145, 0.4508], ["O", 0.2829, 0.6917, 0.8605], ["O", 0.0238, 0.3506, 0.4667], ["O", 0.3141, 0.47, 0.471], ["Ta", 0.3806, 0.3158, 0.6757], ["O", 0.2871, 0.8854, 0.5914], ["O", 0.8939, 0.4719, 0.4005], ["Ta", 0.483, 0.5601, 0.5148], ["Ta", 0.7538, 0.8479, 0.3671], ["O", 0.4035, 0.4292, 0.3674], ["O", 0.1852, 0.6151, 0.2241], ["Be", 0.4577, 0.9841, 0.7344], ["O", 0.9482, 0.1334, 0.7269], ["O", 0.4033, 0.8843, 0.4491], ["O", 0.3423, 0.5508, 0.3017], ["O", 0.2708, 0.1329, 0.8219], ["O", 0.3734, 0.4859, 0.6675], ["O", 0.7285, 0.9608, 0.3249], ["O", 0.1263, 0.3401, 0.2678], ["O", 0.2114, 0.8865, 0.7842], ["O", 0.2313, 0.6247, 0.6195], ["O", 0.3458, 0.8798, 0.6961], ["O", 0.0741, 0.395, 0.6811], ["Ta", 0.466, 0.2221, 0.7954], ["O", 0.5712, 0.376, 0.6711], ["Ta", 0.0244, 0.4929, 0.7399], ["O", 0.6163, 0.523, 0.5497], ["Ta", 0.1146, 0.0241, 0.6386], ["O", 0.5279, 0.9833, 0.543], ["Ta", 0.6812, 0.2826, 0.6755], ["Ta", 0.5984, 0.9402, 0.4815], ["O", 0.0076, 0.8345, 0.478], ["O", 0.1412, 0.6357, 0.4394], ["O", 0.7996, 0.6483, 0.404], ["O", 0.5952, 0.6626, 0.356], ["O", 0.5358, 0.7483, 0.5119], ["H", 0.9056, 0.8378, 0.2783], ["H", 0.7477, 0.754, 0.2648], ["H", 0.5786, 0.9692, 0.2059], ["H", 0.1807, 0.5741, 0.191], ["H", 0.3565, 0.762, 0.8833], ["H", 0.6624, 0.5416, 0.848], ["H", 0.4561, 0.9683, 0.9156], ["H", 0.9686, 0.718, 0.8058]]}, "definitions": "The barrier for holes is the channel's valence edge less the insulator's, and that for electrons is the insulator's conduction edge less the channel's. By our own rule, the glass's valence edge passes over one filled level for every 20 anions, which in oxides usually puts it 0.2 to 0.7 eV under the highest, and with nitrogen can put it further. Its conduction edge passes over up to as many empty levels that are spread over fewer than ten atoms.", "run_times": ["r²SCAN and HSE06 on the channel in our DFT code, 2 runs (3 to 12 atoms): 8 to 30 s each on 16 vCPUs (AMD EPYC, Intel Xeon).", "melt, quench and vibrations of the glass with PET-MAD, 6 runs (97 atoms): 1,395 to 1,918 s each on 4 vCPUs (AMD EPYC).", "r²SCAN relaxation of the glass in our DFT code, 6 runs (97 atoms): 263 to 558 s each on 16 vCPUs (AMD EPYC, Intel Xeon).", "levels of the glass in our DFT code, once with HSE06 and twice with dielectric-dependent PBE0, 6 runs (97 atoms): 185 to 330 s each on 16 vCPUs (AMD EPYC).", "melt and quench of the film with PET-MAD, 16 runs (123 atoms): 1,360 to 2,225 s each on 4 vCPUs (AMD EPYC).", "relaxation of the sheet on the film with PET-MAD and D3, 16 runs (159 atoms): 484 to 1,127 s each on 4 vCPUs (AMD EPYC).", "r²SCAN+rVV10 relaxation of the stack in our DFT code, 16 runs (159 atoms): 62 to 156 s each on 16 vCPUs (AMD EPYC, Intel Xeon)."]}